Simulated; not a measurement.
{"material": "P4/mmm MnGa(110) on F-43m BeS(110)", "family": "metals on semiconductors and insulators", "design": {"substrate": "BeS", "film": "MnGa", "fit": 1}, "method": "One abrupt interface between two stoichiometric slabs in vacuum, at 0 K, with the film strained to the substrate. Indices are on the axes of each space group's standard setting. Each crystal was relaxed beforehand in r²SCAN+rVV10 in VASP. The learned potential PET-MAD ranked its faces and endings, and with D3 chose the arrangement, and but for magnetic metals and some other magnets set the film's thinning and inner displacements and each slab's far face, which DFT holds as they are. r²SCAN+rVV10 in our DFT code (PAW, 480 eV, dipole correction) relaxed up to 6 Å on each side of the interface, and the same atoms of each slab alone, for up to three pairs of endings. The values are those of the pair with the highest work of separation less the cost of its two cuts, which is the potential's less what the bare slabs gain in DFT. Band edges are those of the unstrained bulk crystals in HSE06, plus any spin–orbit shift from r²SCAN in VASP, lined up by the atoms' potentials in each slab's middle, and followed to the interface along any field there.", "check_against_measurements": {"summary": "The barriers were compared with published measurements on 249 pairs, whatever face was measured and with a pair's two barriers related by its measured gap, and were 0.45 eV off for electrons and 0.53 for holes (root mean square), with the largest misses on wide gaps. Their differences between two substrates under one metal beat predicting none, though for electrons only narrowly without the gaps of over 5 eV, but those between two metals on one substrate didn't: they were 0.44 eV off against 0.38, though 70% of those measured at 0.2 eV or more had the right sign. The works were compared with those of 62 pairs, mostly from liquid drops on ceramics or glass and then raised by 28% (the median by which the solid metals' calculated surface energies exceed their liquids' measured surface tensions), and were 0.76 J/m² too high on average, most of all on nitrides, SiC and diamond, and their differences were worse than predicting none (1.04 against 0.54 J/m²). The dipole is unchecked. Where two metals' barriers were calculated to differ by 0.65 eV or more, the measured difference was typically a third of that, so a ranking of metals is the calculation's, and may not hold in real contacts. The 25 electron barriers that were calculated at 0.6 eV or less, with 1.5 eV or more for holes, were 0.5 eV too low on average. About a fifth of the library was added after this comparison: most of its magnets, ordered alloys and semimetals, every crystal of over 24 atoms, and those with Pr, Nd or a noble gas. Eleven electron barriers with those metals, seven of them Cr's, were then 0.77 eV off, or 0.43 without Cr on BN, which was 2.2 eV too low. Three more were stopped unfinished.", "properties": {"electron barrier": {"bar": "missed, with an error in a change of substrate of 0.63 eV, against a bar of 0.40 and 1.31 for predicting no change", "least_change_taken_as_resolved": "0.65 eV"}, "hole barrier": {"bar": "missed, with an error in a change of substrate of 0.80 eV, against a bar of 0.40 and 1.71 for predicting no change", "least_change_taken_as_resolved": "0.8 eV"}}, "failed": {"a barrier's change between two metals on one substrate": "an error of 0.44 eV, against a bar of 0.40 and 0.38 for predicting no change", "work of separation": "an error in a change of 1.04 J/m², against a bar of 0.45 and 0.54 for predicting no change"}}, "warnings": ["r²SCAN often makes a magnetic metal's moments too large, as it may MnGa's.", "Nothing tests how far the two crystals would react in time, or whether this interface could be grown. Other faces, endings or oxygen contents can give very different values."], "caution": "Some of these results are doubtful; see the notes after them.", "substrate": {"formula": "BeS", "space_group": "F-43m", "lattice_lengths_A": [4.865, 4.865, 4.865], "face": "(110)", "cells_in_the_ending": 1, "outer_planes_before_relaxing": "BeS, BeS at 1.7 Å", "on_the_relaxed_bare_face": "each element's outermost atom lies at a depth of 0.0 Å for S and 0.5 Å for Be", "hse06_gap_eV": 4.08, "r2scan_rvv10_gap_without_spin_orbit_coupling_eV": 3.53, "spin_orbit_coupling_included": false, "bare_ionisation_energy_eV": 7.18, "bare_electron_affinity_eV": 3.1}, "film": {"formula": "MnGa", "space_group": "P4/mmm", "lattice_lengths_A": [2.766, 2.766, 3.642], "face": "(110)", "cells_in_the_ending": 1, "outer_planes_before_relaxing": "Mn₂Ga₂, Mn₂Ga₂ at 2.0 Å", "on_the_relaxed_bare_face": "each element's outermost atom lies at a depth of 0.0 Å for Mn and 0.1 Å for Ga", "note": "The lattice lengths are the unstrained crystal's, and the bare levels the strained film's.", "bare_work_function_eV": 4.53}, "fit": "3 cells of MnGa(110) on 5 of BeS(110), with [1-1-2] along [1-11], in 83.7 Å² and 182 atoms; the film is strained by +1.9% and −4.0% in the plane and +1.1% along its normal", "values": {"electron_barrier_eV": 1.6, "hole_barrier_eV": 2.47, "work_of_separation_J_per_m2": 0.52, "shortest_distance_across_A": 2.38, "interface_dipole_eV": -0.17}, "standard_errors": {}, "definitions": {"electron_barrier_eV": "The substrate's conduction edge less the Fermi level.", "hole_barrier_eV": "The Fermi level less the substrate's valence edge.", "work_of_separation_J_per_m2": "The energy to part the interface into two relaxed slabs, with the film still strained.", "shortest_distance_across_A": "The shortest distance between an atom of the substrate and one of the film.", "interface_dipole_eV": "How far joining raises the film's levels against the substrate's, from where a common vacuum level puts them."}, "search": ["the learned potential PET-MAD, with D3's dispersion, relaxed 32 placings, and has a work of separation of 0.94 J/m² for this one", "BeS ends, before relaxing and in one cell of its face, in BeS, BeS at 1.7 Å", "MnGa ends, before relaxing and in one cell of its face, in Mn₂Ga₂, Mn₂Ga₂ at 2.0 Å", "MnGa's (110) is (100) on the fcc-like axes that are often used for it", "the potential has no spin, and was given V in place of Mn", "in the search, magnetic MnGa kept its bulk's structure throughout"], "other_endings": [], "bonding": "shortest distance across 2.38 Å (Mn–S, the film's atom first); contacts within 1.17 times their covalent radii and 0.7 Å of both atoms' shortest: Mn–S 4.8 per nm² at 2.38–2.64 Å, Ga–Be 2.4 per nm² at 2.40–2.49 Å, Ga–S 2.4 per nm² at 2.48–2.65 Å, Mn–Be 4.8 per nm² at 2.51–2.72 Å", "magnetism": ["bulk MnGa is antiferromagnetic, with 3.4 µB on Mn, which came lowest from 6 collinear starts in VASP's r²SCAN before it was relaxed, by 32 meV for each magnetic atom; longer and non-collinear orders weren't tried, and the real crystal's may differ", "in our DFT code's spheres, which differ from VASP's, its magnetic atoms nearest the interface have 3.5 to 3.8 µB on Mn, against 3.9 µB on Mn at the bare face; inside the slab they have 3.3 µB on Mn", "MnGa's cells are counted as magnetic ones, and its slab's moments needn't cancel", "with spins started as in the bulk, the joined cell has 0.2 µB, and its parts 0.0"], "moments_of_the_structures_atoms_bohr_magnetons": [0.0, 0.0, 0.0, 0.0, 0.0, 0.0, 0.0, 0.0, 0.0, 0.0, 0.0, 0.0, 0.0, 0.0, 0.0, 0.0, 0.0, 0.0, 0.01, 0.0, 0.04, 0.03, 0.0, -0.0, 0.0, 0.0, 0.0, -0.0, -0.0, 0.0, -0.0, -0.0, -0.0, 0.0, -0.0, -0.0, -0.0, -0.0, -0.0, 0.0, -0.01, 0.0, -0.02, -0.01, 0.0, -0.0, 0.0, -0.0, -0.0, -0.0, -0.0, -0.0, -0.0, -0.0, -0.0, -0.0, -0.0, -0.0, -0.0, -0.0, -0.0, 0.0, -0.0, -0.0, 0.0, -0.01, 0.0, -0.0, 0.0, 0.0, 0.0, 0.0, 0.0, 0.0, 0.0, 0.0, 0.0, 0.0, 0.0, 0.0, 0.0, 0.0, -0.0, -0.0, 0.01, 0.0, -0.02, 0.01, 0.0, 0.0, 0.0, -0.0, 0.0, -0.0, 0.0, -0.0, 0.0, -0.0, 0.0, -0.0, -0.0, -0.0, 0.0, -0.0, 0.0, -0.0, 0.0, -0.0, 0.01, -0.0, 3.84, 0.0, -3.84, 0.0, 3.44, 0.0, -3.43, 0.0, 3.32, 0.0, -3.31, 0.0, 3.36, -0.0, -3.31, 0.0, 3.3, 0.01, -3.33, 0.0, 3.55, 0.01, -3.61, -0.0, 3.84, -0.0, -3.84, 0.0, 3.43, 0.0, -3.42, -0.0, 3.31, 0.0, -3.33, 0.0, 3.32, 0.0, -3.3, 0.0, 3.37, 0.0, -3.35, 0.01, 3.57, 0.01, -3.82, 0.01, 3.84, -0.0, -3.84, -0.0, 3.43, 0.0, -3.43, 0.0, 3.32, 0.0, -3.32, -0.0, 3.33, 0.0, -3.38, 0.0, 3.33, -0.0, -3.38, -0.01, 3.84, 0.0, -3.5, -0.02], "structure": {"cell_A": [[-6.88, 4.865, 0.0], [-3.44, -9.729, 0.0], [0.0, 0.0, 43.2]], "symbols": "Be S Be S Be S Be S Be S Be S Be S Be S Be S Be S Be S Be S Be S Be S Be S Be S Be S Be S Be S Be S Be S Be S Be S Be S Be S Be S Be S Be S Be S Be S Be S Be S Be S Be S Be S Be S Be S Be S Be S Be S Be S Be S Be S Be S Be S Be S Be S Be S Be S Be S Be S Be S Be S Be S Be S Mn Ga Mn Ga Mn Ga Mn Ga Mn Ga Mn Ga Mn Ga Mn Ga Mn Ga Mn Ga Mn Ga Mn Ga Mn Ga Mn Ga Mn Ga Mn Ga Mn Ga Mn Ga Mn Ga Mn Ga Mn Ga Mn Ga Mn Ga Mn Ga Mn Ga Mn Ga Mn Ga Mn Ga Mn Ga Mn Ga Mn Ga Mn Ga Mn Ga Mn Ga Mn Ga Mn Ga", "substrate_atoms": 110, "positions_from_the_learned_potential_A": [[-6.88, -5.2, 7.42], [-5.16, -1.27, 6.93], [-5.16, -2.43, 8.68], [-6.88, -3.64, 8.74], [-6.88, -4.87, 10.46], [-5.16, -1.22, 10.43], [-5.16, -2.43, 12.16], [-6.88, -3.65, 12.16], [-6.88, -4.86, 13.88], [-5.16, -1.22, 13.88], [-5.16, -2.43, 15.6], [-6.88, -3.65, 15.6], [-6.88, -4.86, 17.32], [-5.16, -1.22, 17.32], [-5.16, -2.43, 19.04], [-6.88, -3.65, 19.04], [-6.87, -4.84, 20.74], [-5.16, -1.2, 20.75], [-5.17, -2.39, 22.45], [-6.85, -3.59, 22.46], [-6.67, -4.9, 24.03], [-5.1, -1.23, 24.29], [-6.88, -0.34, 7.42], [-5.16, 3.59, 6.93], [-5.16, 2.43, 8.68], [-6.88, 1.22, 8.74], [-6.88, -0.0, 10.46], [-5.16, 3.64, 10.43], [-5.16, 2.43, 12.16], [-6.88, 1.22, 12.16], [-6.88, -0.0, 13.88], [-5.16, 3.65, 13.88], [-5.16, 2.43, 15.6], [-6.88, 1.22, 15.6], [-6.88, 0.0, 17.32], [-8.6, -6.08, 17.32], [-5.16, 2.43, 19.04], [-6.88, 1.22, 19.04], [-6.87, 0.02, 20.74], [-8.59, -6.08, 20.77], [-5.14, 2.45, 22.48], [-6.85, 1.21, 22.51], [-7.09, -0.02, 24.2], [-8.5, -5.83, 24.16], [-3.44, -5.2, 7.42], [-1.72, -1.27, 6.93], [-1.72, -2.43, 8.68], [-3.44, -3.64, 8.74], [-3.44, -4.87, 10.46], [-1.72, -1.22, 10.43], [-1.72, -2.43, 12.16], [-3.44, -3.65, 12.16], [-3.44, -4.86, 13.88], [-1.72, -1.22, 13.88], [-1.72, -2.43, 15.6], [-3.44, -3.65, 15.6], [-3.44, -4.86, 17.32], [-1.72, -1.22, 17.32], [-1.72, -2.43, 19.04], [-3.44, -3.65, 19.04], [-3.44, -4.84, 20.76], [-1.73, -1.24, 20.76], [-1.69, -2.49, 22.45], [-3.49, -3.63, 22.55], [-3.63, -4.98, 24.18], [-1.59, -1.2, 24.06], [-3.44, -0.34, 7.42], [-5.16, -6.14, 6.93], [-5.16, -7.3, 8.68], [-3.44, 1.22, 8.74], [-3.44, -0.0, 10.46], [-5.16, -6.09, 10.43], [-5.16, -7.3, 12.16], [-3.44, 1.22, 12.16], [-3.44, -0.0, 13.88], [-5.16, -6.08, 13.88], [-5.16, -7.3, 15.6], [-3.44, 1.22, 15.6], [-3.44, -0.0, 17.32], [-5.16, -6.08, 17.32], [-5.16, -7.3, 19.04], [-3.44, 1.22, 19.04], [-3.45, -0.02, 20.71], [-5.16, -6.06, 20.73], [-5.18, -7.39, 22.31], [-3.47, 1.2, 22.43], [-3.33, -0.04, 24.06], [-5.26, -6.37, 24.06], [-6.88, 4.53, 7.42], [-8.6, -1.27, 6.93], [-8.6, -2.43, 8.68], [-3.44, -8.51, 8.74], [-6.88, 4.86, 10.46], [-8.6, -1.22, 10.43], [-8.6, -2.43, 12.16], [-3.44, -8.51, 12.16], [-10.32, -4.86, 13.88], [-8.6, -1.22, 13.88], [-8.6, -2.43, 15.6], [-3.44, -8.51, 15.6], [0.0, 0.0, 17.32], [-8.6, -1.22, 17.32], [-8.6, -2.43, 19.04], [-3.44, -8.51, 19.04], [-6.88, 4.83, 20.71], [-8.6, -1.18, 20.75], [-8.63, -2.45, 22.4], [-3.43, -8.5, 22.39], [-10.29, -4.79, 24.09], [-8.76, -1.21, 24.06], [-7.69, -0.41, 36.27], [-6.83, 2.02, 36.27], [-2.53, -2.03, 36.27], [-1.67, 0.4, 36.27], [-5.97, 0.4, 34.29], [-1.67, -3.65, 34.29], [-0.81, -1.22, 34.29], [-3.39, -0.41, 34.29], [-7.69, -0.41, 32.32], [-6.83, 2.02, 32.32], [-2.53, -2.03, 32.32], [-1.67, 0.4, 32.32], [-5.97, 0.4, 30.34], [-1.67, -3.65, 30.34], [-0.81, -1.22, 30.34], [-3.39, -0.41, 30.34], [-7.69, -0.41, 28.36], [-6.83, 2.02, 28.36], [-2.53, -2.03, 28.36], [-1.67, 0.4, 28.36], [-5.97, 0.4, 26.38], [-1.67, -3.65, 26.38], [-0.81, -1.22, 26.38], [-3.39, -0.41, 26.38], [-4.25, -6.9, 36.27], [-3.39, -4.46, 36.27], [-5.97, -3.65, 36.27], [-5.11, -1.22, 36.27], [-2.53, -6.08, 34.29], [-5.11, -5.27, 34.29], [-4.25, -2.84, 34.29], [-6.83, -2.03, 34.29], [-4.25, -6.9, 32.32], [-3.39, -4.46, 32.32], [-5.97, -3.65, 32.32], [-5.11, -1.22, 32.32], [-2.53, -6.08, 30.34], [-5.11, -5.27, 30.34], [-4.25, -2.84, 30.34], [-6.83, -2.03, 30.34], [-4.25, -6.9, 28.36], [-3.39, -4.46, 28.36], [-5.97, -3.65, 28.36], [-5.11, -1.22, 28.36], [-2.53, -6.08, 26.38], [-5.11, -5.27, 26.38], [-4.25, -2.84, 26.38], [-6.83, -2.03, 26.38], [-4.25, 1.21, 36.27], [-6.83, -6.08, 36.27], [-9.41, -5.27, 36.27], [-8.55, -2.84, 36.27], [-5.97, -7.71, 34.29], [-5.11, 2.83, 34.29], [-7.69, -4.46, 34.29], [-3.39, -8.52, 34.29], [-4.25, 1.21, 32.32], [-6.83, -6.08, 32.32], [-9.41, -5.27, 32.32], [-8.55, -2.84, 32.32], [-5.97, -7.71, 30.34], [-5.11, 2.83, 30.34], [-7.69, -4.46, 30.34], [-3.39, -8.52, 30.34], [-4.25, 1.21, 28.36], [-6.83, -6.08, 28.36], [-9.41, -5.27, 28.36], [-8.55, -2.84, 28.36], [-5.97, -7.71, 26.38], [-5.11, 2.83, 26.38], [-7.69, -4.46, 26.38], [-3.39, -8.52, 26.38]], "relaxed_positions_A": [[-6.88, -5.2, 7.42], [-5.16, -1.27, 6.93], [-5.16, -2.43, 8.68], [-6.88, -3.64, 8.74], [-6.88, -4.87, 10.46], [-5.16, -1.22, 10.43], [-5.16, -2.43, 12.16], [-6.88, -3.65, 12.16], [-6.88, -4.86, 13.88], [-5.16, -1.22, 13.88], [-5.16, -2.43, 15.6], [-6.88, -3.65, 15.6], [-6.88, -4.86, 17.32], [-5.16, -1.22, 17.32], [-5.16, -2.43, 19.04], [-6.88, -3.65, 19.04], [-6.88, -4.86, 20.75], [-5.17, -1.22, 20.75], [-5.18, -2.42, 22.47], [-6.88, -3.63, 22.47], [-6.79, -4.91, 24.1], [-5.17, -1.23, 24.23], [-6.88, -0.34, 7.42], [-5.16, 3.59, 6.93], [-5.16, 2.43, 8.68], [-6.88, 1.22, 8.74], [-6.88, -0.0, 10.46], [-5.16, 3.64, 10.43], [-5.16, 2.43, 12.16], [-6.88, 1.22, 12.16], [-6.88, 0.0, 13.88], [-5.16, 3.65, 13.88], [-5.16, 2.43, 15.6], [-6.88, 1.22, 15.6], [-6.88, 0.0, 17.32], [-8.6, -6.08, 17.32], [-5.16, 2.43, 19.04], [-6.88, 1.22, 19.04], [-6.87, 0.0, 20.75], [-8.59, -6.09, 20.76], [-5.14, 2.41, 22.48], [-6.86, 1.2, 22.49], [-7.02, -0.01, 24.18], [-8.56, -6.01, 24.18], [-3.44, -5.2, 7.42], [-1.72, -1.27, 6.93], [-1.72, -2.43, 8.68], [-3.44, -3.64, 8.74], [-3.44, -4.87, 10.46], [-1.72, -1.22, 10.43], [-1.72, -2.43, 12.16], [-3.44, -3.65, 12.16], [-3.44, -4.86, 13.88], [-1.72, -1.22, 13.88], [-1.72, -2.43, 15.6], [-3.44, -3.65, 15.6], [-3.44, -4.86, 17.32], [-1.72, -1.22, 17.32], [-1.72, -2.43, 19.04], [-3.44, -3.65, 19.04], [-3.45, -4.86, 20.77], [-1.73, -1.23, 20.74], [-1.7, -2.47, 22.44], [-3.47, -3.63, 22.51], [-3.55, -4.94, 24.16], [-1.63, -1.19, 24.04], [-3.44, -0.34, 7.42], [-5.16, -6.14, 6.93], [-5.16, -7.3, 8.68], [-3.44, 1.22, 8.74], [-3.44, -0.0, 10.46], [-5.16, -6.09, 10.43], [-5.16, -7.3, 12.16], [-3.44, 1.22, 12.16], [-3.44, 0.0, 13.88], [-5.16, -6.08, 13.88], [-5.16, -7.3, 15.6], [-3.44, 1.22, 15.6], [-3.44, 0.0, 17.32], [-5.16, -6.08, 17.32], [-5.16, -7.3, 19.04], [-3.44, 1.22, 19.04], [-3.45, -0.02, 20.75], [-5.16, -6.08, 20.73], [-5.17, -7.38, 22.36], [-3.46, 1.18, 22.48], [-3.38, -0.08, 24.17], [-5.22, -6.25, 24.06], [-6.88, 4.53, 7.42], [-8.6, -1.27, 6.93], [-8.6, -2.43, 8.68], [-3.44, -8.51, 8.74], [-6.88, 4.86, 10.46], [-8.6, -1.22, 10.43], [-8.6, -2.43, 12.16], [-3.44, -8.51, 12.16], [-10.32, -4.86, 13.88], [-8.6, -1.22, 13.88], [-8.6, -2.43, 15.6], [-3.44, -8.51, 15.6], [0.0, 0.0, 17.32], [-8.6, -1.22, 17.32], [-8.6, -2.43, 19.04], [-3.44, -8.51, 19.04], [-6.88, 4.84, 20.74], [-8.6, -1.2, 20.74], [-8.62, -2.46, 22.41], [-3.43, -8.52, 22.42], [-10.3, -4.81, 24.15], [-8.69, -1.21, 24.05], [-7.69, -0.39, 36.28], [-6.83, 2.04, 36.28], [-2.53, -2.01, 36.28], [-1.67, 0.42, 36.28], [-5.97, 0.42, 34.3], [-1.67, -3.64, 34.3], [-0.81, -1.2, 34.3], [-3.39, -0.39, 34.3], [-7.69, -0.39, 32.33], [-6.83, 2.04, 32.33], [-2.53, -2.01, 32.33], [-1.67, 0.42, 32.33], [-5.98, 0.4, 30.38], [-1.69, -3.64, 30.37], [-0.83, -1.21, 30.39], [-3.38, -0.38, 30.34], [-7.74, -0.42, 28.41], [-6.9, 2.02, 28.41], [-2.52, -2.03, 28.36], [-1.64, 0.44, 28.37], [-6.01, 0.4, 26.45], [-1.6, -3.72, 26.33], [-0.9, -1.25, 26.32], [-3.36, -0.23, 26.57], [-4.25, -6.88, 36.28], [-3.39, -4.45, 36.28], [-5.97, -3.64, 36.28], [-5.11, -1.2, 36.28], [-2.53, -6.07, 34.3], [-5.11, -5.26, 34.3], [-4.25, -2.83, 34.3], [-6.83, -2.01, 34.3], [-4.25, -6.88, 32.33], [-3.39, -4.45, 32.33], [-5.97, -3.64, 32.33], [-5.11, -1.2, 32.33], [-2.54, -6.09, 30.39], [-5.09, -5.26, 30.35], [-4.23, -2.8, 30.38], [-6.83, -2.02, 30.35], [-4.26, -6.84, 28.34], [-3.35, -4.44, 28.39], [-5.9, -3.63, 28.45], [-5.08, -1.2, 28.38], [-2.49, -6.17, 26.33], [-5.08, -5.09, 26.44], [-4.2, -2.74, 26.17], [-6.85, -2.1, 26.58], [-4.25, 1.23, 36.28], [-6.83, -6.07, 36.28], [-9.41, -5.26, 36.28], [-8.55, -2.83, 36.28], [-5.97, -7.69, 34.3], [-5.11, 2.85, 34.3], [-7.69, -4.45, 34.3], [-3.39, -8.5, 34.3], [-4.25, 1.23, 32.33], [-6.83, -6.07, 32.33], [-9.41, -5.26, 32.33], [-8.55, -2.83, 32.33], [-5.97, -7.68, 30.36], [-5.12, 2.85, 30.35], [-7.69, -4.46, 30.37], [-3.41, -8.51, 30.35], [-4.26, 1.27, 28.42], [-6.81, -6.06, 28.33], [-9.42, -5.31, 28.39], [-8.61, -2.86, 28.41], [-5.88, -7.62, 26.18], [-5.16, 2.8, 26.48], [-7.71, -4.46, 26.43], [-3.4, -8.57, 26.39]], "largest_force_eV_per_A": 0.054}, "notes_on_the_results": {"known_limit": "Against measurements of liquid metals on crystals with a gap, this method's works of separation did worse than predicting no change. They are those of ideal, clean faces, and can be many times the measured ones, above all on diamond, SiC and nitrides. Our DFT code often warns that a k-mesh, which is shifted off Γ, lacks the crystal's symmetry. For 107 bulk crystals with that warning, the HSE06 gaps were within 0.1 eV of VASP's. Its effect on the slabs is untested. ", "warnings": ["Real MnGa of this structure is a ferromagnet (arXiv:1309.0298), unlike this order."]}, "run_times": ["structure search with the learned potential PET-MAD and D3 (182 atoms): 277 s on 16 vCPUs (Intel Xeon).", "r²SCAN+rVV10 potentials and edges of a bulk crystal in our DFT code (2 atoms): 4 s on 16 vCPUs (AMD EPYC).", "HSE06 band edges of a bulk crystal in our DFT code (2 atoms): 6 s on 16 vCPUs (AMD EPYC).", "r²SCAN+rVV10 relaxation of a slab in our DFT code, 3 runs (72 to 182 atoms): 54 to 1,677 s each on 16 vCPUs (Intel Xeon).", "r²SCAN+rVV10 single point of a slab in our DFT code (182 atoms): 570 s on 60 vCPUs (Intel Xeon).", "r²SCAN+rVV10 single point of a slab in our DFT code, 2 runs (72 to 110 atoms): 85 to 92 s each on 16 vCPUs (Intel Xeon)."]}